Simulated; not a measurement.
{"material": "amorphous SiO₂/largely crystalline HfO₂ with an oxide layer of 75% Ti and 25% Ge", "family": "dipole layers between amorphous silica and largely crystalline hafnia", "design": {"dopant": "Ti", "codopant": "Ge", "share": 25}, "added_cations_1e14_per_cm2": {"Ge": 1.81, "Ti": 5.44}, "method": "Learned potentials made this structure. NEP89 quenched the two films, and PET-MAD relaxed them, and then, with every mass set to 25 u, melted the middle of the stack at 5000 K, held it at 3200 K for 4.5 ps, cooled it to 1400 K in 9 ps and then to 100 K, and relaxed it. r²SCAN at 500 eV (PAW, Γ point, dipole correction) then relaxed it for up to 12 steps, towards 0.12 eV/Å. Atoms tagged 0 stayed where the potentials put them, and those tagged 2 moved as one body. The undoped stacks' and crystalline oxides' values were calculated beforehand in the DFT code, with the same PAW files. A threshold shift is the vacuum step of a blank, which is the same stack with a layer of HfO₂, less this stack's.", "check_against_measurements": "This method missed its check: for six elements, differences between mean shifts were 0.32 V off, where 0.25 was allowed and predicting no change gives 0.44. That supports a large change's direction, and not its size. The other quantities are unchecked. No measured shift was compared for Ge. Measured with Ti alone, in other stacks: about +0.25 V for 1 nm of its oxide (Maeng et al., Applied Physics Letters 96, 082905, 2010).", "limits": "There is no silicon channel, gate metal or fixed charge, and the layer was put at the interface by hand. The potentials have no explicit long-range electrostatics. PET-MAD's energies favour large dipoles more than r²SCAN's do, so it probably exaggerates differences between layers. The slab's free faces can set its gap. The melt's height is fixed by an assumed volume for each oxide, which the added thickness mostly repeats.", "note": "This is one small glass. Its step scatters from glass to glass by 0.6 to 1.2 V, depending on the layer, so only the mean of many is a prediction. A state's shares are as the DFT code divides it among the atoms, and another division would give other shares.", "zero_of_the_shifts": "The blank only adds HfO₂ to HfO₂, which should shift nothing, yet its vacuum step lies 0.26 ± 0.05 V from that of the stack with no layer, for an unknown cause. So the zero of these shifts is unsure by about that much, and those from the blank were mostly more negative than the measured ones. This layer's mean shift is negative from the blank and positive from the stack with no layer, so the calculation doesn't show which way it moves a threshold.", "threshold_shift_of_all_cells_V": {"mean": -0.078, "standard_error": 0.054, "cells": 124, "mean_from_the_stack_with_no_layer": 0.187}, "r2SCAN": {"vacuum_step_hafnia_less_silica_eV": -2.023, "slab_gap_eV": 3.511, "highest_filled_state_shares": {"Si": 0.0, "O": 0.95, "Hf": 0.04, "Ti": 0.0, "Ge": 0.0}, "lowest_empty_state_shares": {"Si": 0.01, "O": 0.21, "Hf": 0.04, "Ti": 0.74, "Ge": 0.0}, "threshold_shift_V": 0.091, "largest_force_left_eV_per_angstrom": 0.097, "dopants": {"Ge": {"effective_coordination_number": 3.96, "oxygen_bond_angstrom": 1.756, "share_of_its_oxygens_on_Si": 0.38, "share_of_its_oxygens_on_Hf": 0.5}, "Ti": {"effective_coordination_number": 4.1, "oxygen_bond_angstrom": 1.846, "share_of_its_oxygens_on_Si": 0.45, "share_of_its_oxygens_on_Hf": 0.36}}, "Si_O_Si_bridges": 38, "oxygens_on_one_Si": 20, "O_O_bonds": 0}, "structure_from_the_learned_potentials": {"cell_angstrom": [10.5, 10.5, 29.0], "elements": "Si O O O O Si Si O O O Si O Si O O Si Si O Si Si O O O O O O O Si O O Si O O O O O O O Si O Si Si O O Si O Si O O O O Si O O O O Si O O O Si O O Si O O Si O O Si Si Si O Hf Hf O O O O O O O O Hf O Hf O O O O O Hf O Hf O Hf O O O O O Hf Hf O O Hf Hf O O O O O Hf Hf O O O O Hf Hf O O O O Hf Hf O O O O Hf Hf O O Hf Hf O Hf Hf O O O Hf O Ti O O O O O O O Ti O O Ge O O Ti O O Ti O O Ge O Ti Ti", "tags": "000001011011011100101010101100101100001101100101011011011110000110100100221222121111112221212121122121112212111222111122122112111222222112212211111111111111111111111111", "positions_angstrom": [[2.89, 8.423, 5.859], [7.888, 6.806, 6.208], [8.286, 2.009, 7.186], [9.665, 8.575, 5.711], [4.387, 8.602, 5.284], [0.734, 5.079, 11.746], [6.776, 9.222, 8.741], [4.269, 3.839, 9.607], [4.625, 5.857, 11.699], [8.072, 8.752, 7.877], [1.99, 9.17, 11.079], [9.366, 7.419, 10.449], [1.938, 3.24, 6.926], [6.038, 10.011, 11.741], [1.748, 7.568, 15.299], [8.918, 5.921, 9.989], [1.843, 8.073, 8.4], [3.144, 2.26, 6.447], [9.699, 8.636, 11.473], [1.388, 6.0, 6.401], [5.896, 2.047, 10.625], [4.971, 0.527, 5.694], [4.472, 1.098, 13.306], [1.742, 9.541, 5.502], [9.948, 4.968, 10.786], [8.966, 5.626, 8.396], [7.414, 5.638, 10.531], [2.63, 3.525, 17.085], [0.643, 9.047, 7.859], [0.4, 2.81, 6.622], [0.052, 0.61, 10.122], [2.182, 4.626, 6.164], [8.634, 6.12, 13.964], [2.036, 2.648, 15.82], [7.006, 9.18, 5.449], [5.868, 2.868, 6.138], [1.496, 6.551, 7.933], [10.315, 5.756, 6.104], [4.252, 5.245, 13.151], [6.222, 8.05, 9.742], [8.16, 8.385, 6.283], [6.79, 0.744, 11.008], [7.151, 0.08, 9.554], [10.125, 0.452, 6.232], [8.85, 5.644, 6.772], [0.733, 8.744, 11.978], [0.329, 9.528, 6.322], [2.21, 8.038, 9.944], [4.987, 1.571, 8.198], [2.038, 4.995, 10.758], [0.579, 5.463, 15.396], [9.874, 1.693, 7.203], [9.503, 9.943, 10.525], [7.83, 1.269, 12.135], [2.157, 7.042, 5.424], [8.848, 8.572, 12.836], [7.904, 7.508, 13.649], [2.528, 2.454, 10.93], [3.268, 9.277, 12.015], [5.635, 9.435, 7.614], [4.702, 1.822, 6.605], [6.578, 3.609, 8.5], [3.113, 8.473, 7.476], [1.46, 6.305, 14.265], [2.978, 5.95, 13.868], [1.97, 3.516, 8.511], [2.691, 3.731, 9.946], [10.328, 1.296, 8.688], [8.047, 4.34, 6.308], [5.424, 2.753, 9.264], [7.188, 3.207, 7.03], [5.518, 9.542, 6.001], [3.472, 2.152, 21.888], [10.472, 0.682, 23.281], [1.22, 6.555, 17.216], [6.968, 2.152, 21.893], [5.217, 4.639, 23.658], [5.223, 7.08, 23.709], [4.785, 9.112, 14.559], [5.224, 9.889, 23.654], [9.858, 1.188, 16.396], [9.935, 7.518, 17.295], [8.645, 8.477, 19.92], [3.404, 1.485, 19.873], [4.846, 2.329, 15.644], [10.251, 4.311, 19.148], [10.469, 4.68, 21.701], [10.466, 7.403, 21.896], [10.477, 9.931, 21.697], [8.62, 3.32, 20.003], [1.724, 9.886, 23.652], [5.443, 5.502, 16.11], [3.469, 4.68, 21.703], [4.931, 7.63, 18.414], [10.47, 2.154, 21.895], [6.744, 4.354, 19.48], [1.707, 2.731, 20.21], [3.47, 7.401, 21.898], [8.718, 4.639, 23.657], [9.398, 4.018, 17.325], [6.974, 7.399, 21.89], [3.285, 8.878, 15.962], [8.936, 4.74, 15.393], [4.655, 10.099, 16.887], [1.724, 1.828, 23.704], [3.473, 0.682, 23.279], [5.376, 1.541, 17.387], [8.716, 7.084, 23.716], [5.571, 5.794, 18.547], [7.391, 8.147, 15.056], [8.478, 5.697, 19.242], [3.476, 9.926, 21.698], [6.97, 5.933, 23.285], [8.718, 3.269, 22.183], [7.079, 0.249, 14.879], [5.405, 8.607, 20.062], [1.559, 4.521, 17.863], [10.015, 0.728, 13.917], [6.969, 0.684, 23.284], [8.72, 8.519, 22.181], [6.782, 2.987, 17.927], [1.718, 4.636, 23.657], [8.724, 9.892, 23.649], [4.931, 7.402, 16.341], [8.68, 1.964, 17.79], [1.719, 8.517, 22.181], [0.036, 2.289, 18.576], [1.901, 10.274, 15.75], [5.199, 3.305, 20.133], [5.218, 1.832, 23.711], [5.219, 3.272, 22.183], [5.223, 8.517, 22.182], [1.714, 7.078, 23.71], [6.97, 9.929, 21.7], [10.465, 5.932, 23.286], [6.997, 9.91, 19.375], [0.443, 6.338, 19.201], [1.721, 3.27, 22.181], [3.467, 5.931, 23.288], [1.942, 0.17, 19.577], [8.718, 1.832, 23.71], [6.971, 4.677, 21.702], [0.259, 1.04, 20.038], [1.568, 0.004, 10.249], [4.706, 9.918, 12.908], [1.925, 1.496, 13.581], [7.342, 5.299, 16.33], [10.414, 1.745, 11.261], [2.835, 7.753, 17.75], [7.14, 0.462, 17.452], [8.801, 0.595, 19.41], [0.716, 6.316, 12.812], [6.417, 9.397, 15.913], [3.693, 4.615, 16.552], [8.422, 2.995, 14.622], [1.294, 2.272, 12.16], [3.448, 2.403, 18.039], [3.815, 3.677, 13.169], [3.611, 2.324, 14.312], [0.754, 3.819, 12.774], [6.671, 8.576, 17.843], [6.109, 6.758, 11.049], [6.636, 7.398, 12.621], [5.233, 0.704, 19.336], [9.321, 7.198, 18.924], [5.484, 5.378, 14.173], [8.319, 1.297, 13.906], [0.771, 1.088, 15.271]]}, "structure_after_r2SCAN": {"cell_angstrom": [10.5, 10.5, 29.0], "elements": "Si O O O O Si Si O O O Si O Si O O Si Si O Si Si O O O O O O O Si O O Si O O O O O O O Si O Si Si O O Si O Si O O O O Si O O O O Si O O O Si O O Si O O Si O O Si Si Si O Hf Hf O O O O O O O O Hf O Hf O O O O O Hf O Hf O Hf O O O O O Hf Hf O O Hf Hf O O O O O Hf Hf O O O O Hf Hf O O O O Hf Hf O O O O Hf Hf O O Hf Hf O Hf Hf O O O Hf O Ti O O O O O O O Ti O O Ge O O Ti O O Ti O O Ge O Ti Ti", "tags": "000001011011011100101010101100101100001101100101011011011110000110100100221222121111112221212121122121112212111222111122122112111222222112212211111111111111111111111111", "positions_angstrom": [[2.89, 8.423, 5.859], [7.888, 6.806, 6.208], [8.286, 2.009, 7.186], [9.665, 8.575, 5.711], [4.387, 8.602, 5.284], [0.771, 5.109, 11.708], [6.776, 9.222, 8.741], [4.284, 3.852, 9.581], [4.637, 5.858, 11.628], [8.072, 8.752, 7.877], [1.979, 9.189, 11.065], [9.363, 7.435, 10.434], [1.938, 3.24, 6.926], [6.061, 10.012, 11.711], [1.815, 7.613, 15.22], [8.934, 5.93, 9.98], [1.843, 8.073, 8.4], [3.144, 2.26, 6.447], [9.697, 8.659, 11.448], [1.388, 6.0, 6.401], [5.887, 2.049, 10.622], [4.971, 0.527, 5.694], [4.499, 1.104, 13.277], [1.742, 9.541, 5.502], [9.983, 4.991, 10.762], [8.966, 5.626, 8.396], [7.44, 5.62, 10.532], [2.71, 3.55, 16.981], [0.643, 9.047, 7.859], [0.4, 2.81, 6.622], [0.051, 0.63, 10.118], [2.182, 4.626, 6.164], [8.707, 6.128, 13.878], [2.098, 2.665, 15.742], [7.006, 9.18, 5.449], [5.868, 2.868, 6.138], [1.496, 6.551, 7.933], [10.315, 5.756, 6.104], [4.294, 5.256, 13.084], [6.24, 8.054, 9.738], [8.16, 8.385, 6.283], [6.8, 0.756, 10.981], [7.153, 0.091, 9.532], [10.125, 0.452, 6.232], [8.85, 5.644, 6.772], [0.725, 8.771, 11.97], [0.329, 9.528, 6.322], [2.197, 8.045, 9.947], [4.987, 1.571, 8.198], [2.072, 5.012, 10.729], [0.669, 5.49, 15.323], [9.874, 1.693, 7.203], [9.499, 9.966, 10.51], [7.861, 1.278, 12.085], [2.157, 7.042, 5.424], [8.841, 8.609, 12.804], [7.94, 7.504, 13.597], [2.551, 2.467, 10.902], [3.259, 9.31, 11.996], [5.635, 9.435, 7.614], [4.702, 1.822, 6.605], [6.578, 3.609, 8.5], [3.113, 8.473, 7.476], [1.53, 6.349, 14.193], [3.048, 5.999, 13.807], [1.97, 3.516, 8.511], [2.713, 3.745, 9.922], [10.328, 1.296, 8.688], [8.047, 4.34, 6.308], [5.427, 2.754, 9.254], [7.188, 3.207, 7.03], [5.518, 9.542, 6.001], [3.575, 2.167, 21.762], [10.574, 0.696, 23.155], [1.322, 6.562, 17.123], [7.07, 2.166, 21.767], [5.32, 4.654, 23.532], [5.326, 7.095, 23.583], [4.843, 9.088, 14.485], [5.326, 9.903, 23.528], [9.907, 1.181, 16.29], [10.025, 7.519, 17.178], [8.742, 8.483, 19.798], [3.51, 1.529, 19.75], [4.913, 2.42, 15.56], [10.363, 4.317, 19.046], [10.572, 4.694, 21.575], [10.569, 7.418, 21.77], [10.58, 9.945, 21.571], [8.716, 3.318, 19.879], [1.827, 9.9, 23.526], [5.519, 5.512, 16.022], [3.572, 4.695, 21.577], [5.008, 7.618, 18.325], [10.572, 2.169, 21.769], [6.848, 4.359, 19.356], [1.798, 2.756, 20.088], [3.573, 7.415, 21.772], [8.82, 4.654, 23.531], [9.494, 4.034, 17.222], [7.077, 7.414, 21.764], [3.353, 8.899, 15.89], [9.031, 4.738, 15.303], [4.743, 10.139, 16.767], [1.827, 1.842, 23.579], [3.575, 0.696, 23.154], [5.468, 1.566, 17.264], [8.819, 7.098, 23.59], [5.666, 5.789, 18.423], [7.441, 8.124, 15.016], [8.568, 5.706, 19.144], [3.579, 9.94, 21.572], [7.073, 5.948, 23.159], [8.821, 3.284, 22.057], [7.131, 0.256, 14.781], [5.501, 8.615, 19.951], [1.647, 4.53, 17.782], [10.078, 0.68, 13.824], [7.072, 0.698, 23.158], [8.822, 8.534, 22.055], [6.872, 3.002, 17.812], [1.82, 4.65, 23.531], [8.827, 9.907, 23.523], [4.989, 7.403, 16.263], [8.764, 1.982, 17.688], [1.822, 8.531, 22.055], [0.127, 2.294, 18.457], [1.98, 10.309, 15.69], [5.296, 3.317, 20.01], [5.32, 1.847, 23.585], [5.322, 3.286, 22.057], [5.326, 8.532, 22.056], [1.816, 7.092, 23.585], [7.073, 9.944, 21.574], [10.568, 5.946, 23.16], [7.078, 9.931, 19.252], [0.528, 6.347, 19.092], [1.824, 3.284, 22.055], [3.57, 5.946, 23.162], [2.049, 0.208, 19.453], [8.821, 1.847, 23.584], [7.074, 4.692, 21.576], [0.352, 1.046, 19.909], [1.568, 0.026, 10.243], [4.722, 9.92, 12.86], [1.953, 1.526, 13.526], [7.417, 5.272, 16.208], [10.423, 1.78, 11.245], [2.914, 7.78, 17.677], [7.221, 0.475, 17.34], [8.887, 0.606, 19.294], [0.778, 6.359, 12.752], [6.481, 9.411, 15.83], [3.733, 4.676, 16.442], [8.528, 2.987, 14.553], [1.313, 2.307, 12.117], [3.546, 2.441, 17.922], [3.824, 3.697, 13.086], [3.65, 2.358, 14.247], [0.782, 3.853, 12.745], [6.731, 8.589, 17.741], [6.134, 6.748, 11.018], [6.657, 7.386, 12.595], [5.326, 0.727, 19.214], [9.408, 7.2, 18.803], [5.54, 5.36, 14.089], [8.396, 1.29, 13.838], [0.825, 1.081, 15.179]]}, "run_times": ["melt and quench of 2 cells with the learned potential PET-MAD, 64 runs (168 atoms): 2,078 to 5,121 s each on 4 vCPUs (AMD EPYC, Intel Xeon).", "r²SCAN relaxation, 128 runs (168 atoms): 101 to 669 s each on 16 vCPUs (AMD EPYC, Intel Xeon).", "HSE06 single point, 4 runs (168 atoms): 376 to 597 s each on 16 vCPUs (AMD EPYC)."]}